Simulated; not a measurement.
{"formula": "Tl2Ba3SrCu2HgO10", "space_group": "I4mm", "property": "band gap", "method": {"name": "HSE06, without phonons or spin–orbit coupling", "program": "dft", "known_error": "In our tests on nine magnetic oxides of copper, HSE06's gap was always wider than the measured one, by 1.4 eV on average."}, "notes": ["Whether the gap is direct is judged in the zone of the magnetic cell, which is twice as large as the crystal's primitive cell and folds its bands.", "Spin–orbit coupling, which is left out, may narrow or close this gap.", "In our tests on 202 insulators with thallium, it took 0.15 eV off the gap in the median, and up to 1.0.", "HSE06 with spin–orbit coupling isn't set up here for magnets.", "The remaining notes are on the crystal's structure and ground state.", "r²SCAN binds monovalent Cu in oxides too weakly against divalent Cu and the metal, by about 0.1 eV for each Cu atom in our test against measurement. So it makes Cu₂O unstable against CuO and Cu, though the real one is stable.", "Without a U, r²SCAN can turn an insulating oxide or halide with moments into a metal.", "r²SCAN can give a metal moments that are too large, or that the real one lacks, and can choose the wrong order."], "values": {"band_gap_eV": 0.64, "gap_type": "indirect", "least_direct_gap_eV": 1.21, "band_gap_with_spin_orbit_eV": null, "sizes_of_the_largest_moments_within_atomic_spheres_μB": {"Cu": 0.66}}, "structure": {"cell": {"a": 3.851, "c": 42.349}, "sites": [["Tl", "2a", 0, 0, 0], ["Tl", "2a", 0, 0, 0.447], ["Ba", "2a", 0, 0, 0.5676], ["Ba", "2a", 0, 0, 0.6577], ["Ba", "2a", 0, 0, 0.7971], ["Sr", "2a", 0, 0, 0.8823], ["Cu", "2a", 0, 0, 0.1126], ["Cu", "2a", 0, 0, 0.3436], ["Hg", "2a", 0, 0, 0.2274], ["O", "2a", 0, 0, 0.0472], ["O", "2a", 0, 0, 0.1808], ["O", "2a", 0, 0, 0.2741], ["O", "2a", 0, 0, 0.3997], ["O", "2a", 0, 0, 0.4955], ["O", "2a", 0, 0, 0.9515], ["O", "4b", 0, 0.5, 0.113], ["O", "4b", 0, 0.5, 0.3424]], "relaxed_in": "r²SCAN", "starting_structure": "a calculated one from the Materials Project"}, "ground_state": {"method": "r²SCAN", "program": "dft", "energy_above_hull_meV_per_atom": 9, "band_gap_eV": 0.0, "band_gap_with_spin_orbit_eV": 0.0, "magnetic_order": "antiferromagnetic"}, "notes_on_the_results": {"notes": ["The structure was relaxed as a metal's, since r²SCAN leaves it no gap."]}, "run_times": {"this_property": ["HSE06 single point with band energies, 3 runs (38 atoms, 30 k-points, spin-polarised): from 3.3 min (bands at 4 k-points) to 4.0 min (bands at 7 k-points) on 32 vCPUs (Intel Xeon), summing to 11 min.", "PBEsol+U single point, 2 runs (38 atoms, 9 k-points, spin-polarised): 44 to 52 s each on 4 vCPUs (Intel Xeon).", "PBEsol+U search for the lowest filling of the orbitals (38 atoms, 9 k-points, spin-polarised, light settings): 3.2 min on 4 vCPUs (Intel Xeon).", "Together these used 6.2 vCPU-hours."]}}